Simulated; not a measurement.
{"formula": "Sc4CoNi2Pd", "space_group": "R-3m", "property": "magnetic moments under pressure", "method": {"name": "r²SCAN, from cells of slightly less and more volume with the shape and atoms relaxed, at 0 K", "program": "dft", "known_error": "In our tests of r²SCAN on three strongly magnetic metals, the net moment's fall with pressure was within 12% of the measured one in two of them, but three times too small in YFe₂, and in 29 crystals whose d ln m/d ln V was 1 or more, another meta-GGA found no magnetic order in half, and typically differed by a factor of two in the rest."}, "notes": ["The remaining notes are on the crystal's structure and ground state.", "r²SCAN puts the magnetic metals Cr, Fe and Co too low in energy beside many of their compounds, so one that has been made can seem unstable, most of all where that element is among its competing phases.", "r²SCAN can give a metal moments that are too large, or that the real one lacks, and can choose the wrong order."], "structure": {"cell": {"a": 4.513, "c": 22.099}, "sites": [["Sc", "6c", 0, 0, 0.1221], ["Sc", "6c", 0, 0, 0.3722], ["Co", "3a", 0, 0, 0], ["Ni", "6c", 0, 0, 0.2507], ["Pd", "3b", 0, 0, 0.5]], "relaxed_in": "r²SCAN", "starting_structure": "a calculated one from the Alexandria database"}, "values": {"log_moment_slope_with_log_volume": 2.11, "hydrostatic_bulk_modulus_GPa": 110}, "ground_state": {"method": "r²SCAN", "program": "dft", "energy_above_hull_meV_per_atom": 25, "magnetic_order": "antiferromagnetic"}, "notes_on_the_results": {"notes": ["With 2% less and more volume (steps of 0.02 in ln V), and the shape and atoms relaxed, in the same magnetic order, the pressure changes by +2.30 and −2.12 GPa, which is a bulk modulus of 110 GPa. Each 1% of volume changes a by 0.33% and c by 0.33%.", "The integral of the spin density's size, which is 0.45 μB per atom, changes by −4.26% when squeezed and by +4.18% when stretched, so d ln m/d ln V is 2.11."]}, "run_times": {"this_property": ["r²SCAN relaxation in a fixed cell, 5 runs (16 atoms, 432 k-points, spin-polarised): from 37 s (3 steps) to 52 s (1 step) on 16 vCPUs, summing to 3.7 min."]}}